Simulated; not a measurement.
{"film": "amorphous InGaZnO₄ of low density (4.75 g/cm³)", "defect": "an oxygen vacancy", "method": "Plane-wave PAW DFT in VASP 6.6.1, with the potentials In_d, Ga_d_GW, Zn, O and H, at 450 eV, in a periodic amorphous cell of about 72 metal atoms, made self-consistent at the one k-point (¼, ¼, ¼). Each run begins with a rough one in PBEsol, which in a charged cell gives a BRMIX warning, as it starts from neutral atoms. Every run is a single point at a structure that r²SCAN relaxed in our DFT code, in a cell that a learned potential had quenched. A defect's structure is a minimum from a search about one site. It needn't be the lowest there, nor its charge the stable one. The cell has one defect for about 100 O, and a uniform background cancels any charge. Its O are matched to the perfect film's by the least movement, which also names any vacant site, and a distance from the defect is from the nearest of that site and its H. r²SCAN and LAK are meta-GGAs, and HSE06 is a screened hybrid. A shift is a core electron's binding energy, as XPS sees it, less its element's mean in the perfect cell. An initial-state shift has no hole, and is that of the depth of r²SCAN's 1s level, for the metals too. A shift with the hole comes from the cost in total energy of taking an electron from one atom's O 1s, In 3d, Ga 2p or Zn 2p shell and out of the cell, while the valence electrons relax, without spin, and the atoms and the other core electrons are held. That cost less the 1s level's depth is set against its mean over eight O, or two atoms of that metal, drawn at random from the perfect cell, and the difference is added to the initial-state shift. A defect's cell is aligned with the perfect one on the levels of the half of the atoms that lie furthest from the defect. The atoms described are any hydroxyl's O, the nearest metal to any H on metal and, where electrons are trapped, the nearby metal or pair of metals whose spheres gain most s electrons in r²SCAN. Beside an H, those must also match the metals that hold the electrons in our DFT code. If that leaves no O or no metal, the most changed one is added, which is that within 4 Å whose 1s level the defect moves most, up or down. In, Ga and Zn count as bonded to O within 2.65, 2.35 and 2.5 Å, and to H within 2.45, 2.2 and 2.25, and H to O within 1.3.", "film's_making": "The film is modelled by 8 cubic, periodic and stoichiometric cells of 168 atoms, with no surface and no hydrogen of their own. A learned potential cooled each from a melt, at 10 K/ps from 1,900 to 700 K, in a swollen box that it then released, which left it less dense, with wider voids. r²SCAN relaxed the cells to zero pressure, though a cube keeps a shear stress of about 1 GPa, and aged them: it put a vacancy (neutral, and +2) or a proton at each O, or a hydride beside each metal atom, relaxed, undid that and relaxed again, and kept any form that was over 0.04 eV lower with no O–O or metal–metal bond. A wider search can still find lower ones. A sputtered or ALD film isn't made so, and its structure may differ.", "known_errors": "An initial-state shift can have the wrong sign beside a defect: in our first 450 or so defects, r²SCAN's hole added 0.4 to 1.0 eV at a hydroxyl, and took 0.3 to 1.0 eV from a metal with trapped electrons, 0.2 ± 0.1 from a hydride's metal and 0.1 ± 0.2 from an O beside a vacancy. Beside a charged defect that was alone, with no free carriers, the shifts would be roughly 0.2 eV higher for each positive charge and lower for each negative one, which can be 100% of them, and that isn't added. The few drawn atoms leave the zero of the shifts with a hole unsure by about 0.04 eV, or 8% of a shift of 0.5 eV. In five defects' cells, a cutoff of 600 eV or four k-points moved r²SCAN's shifts by at most 0.01 eV, or 2% of their mean size. Between gases, such shifts were within about 5% of those of PySCF with all electrons, though each metal had only two or three gases. No larger cell was tried, and no second code has repeated a film.", "lab_check": "Against hydroxyls' measured O 1s shifts in eight crystalline hydroxides and oxyhydroxides, r²SCAN's were 14% (0.16 eV) off on average, mostly too small, which passes our bar of 25%. LAK's and HSE06's were 12% off. In amorphous InGaZnO₄, ZnGa₂O₄ and ZnAl₂O₄, seven separations of O 1s from a metal's line, less the same in that metal's own oxide, were 92% (0.23 eV) off in r²SCAN, which misses that bar, though the sources themselves scatter by 0.1 to 0.3 eV. The shifts of metal–metal bonds in GaSe and InSe had the right sign and were 33% too small, but are too few for a test. No shift at a vacancy or a hydride was checked.", "series": "XPS shifts: oxygen vacancies in amorphous InGaZnO₄ of low density (4.75 g/cm³)", "cell": {"name": "cell 7, site 124, from a later search", "atoms_with_no_defect": "In24 Ga24 Zn24 O96", "side_Å": 13.74, "film's_density_g/cm³": 4.75}, "charge": "+2", "metals_about_the_vacant_site_in_the_perfect_film": "In3Ga", "atoms_within_4_Å_of_the_defect_or_described_below,_by_their_numbers_in_this_cell,_xyz_in_Å": "the vacant site: 0.00 0.00 0.00; O 115: -1.49 -0.73 -0.48; O 109: 0.48 0.71 1.77; In 0: -1.45 0.43 1.28; In 1: 1.35 1.24 -1.30; Ga 40: -0.45 -1.72 -1.61; O 90: -0.46 2.36 -0.85; O 94: 0.90 -0.63 -2.32; O 143: 2.66 -0.13 -0.21; In 12: 2.06 -0.68 1.77; O 125: -2.11 -1.54 2.04; O 136: 1.23 -2.66 1.69; O 72: 2.00 2.73 0.14; O 77: 0.25 -3.27 -0.96; Zn 71: -0.68 -2.98 1.92; O 97: -3.51 0.73 0.48; Ga 37: 0.38 3.60 0.26; Zn 49: 2.72 -1.28 -2.07; In 14: -3.32 -1.59 0.21; Zn 70: 0.88 2.13 3.04; O 75: -0.40 1.67 -3.52; O 138: -1.49 -1.91 -3.11; O 155: -2.40 1.60 2.75", "about_this_form": ["The film doesn't go back once this defect is undone, so its changes include a lasting rearrangement."], "atoms": [{"line": "O 1s of atom 90", "is": "the most changed O within 4 Å", "neighbours_(and_how_many_O_each_metal_has)": "Ga at 1.86 Å (4 O), Ga at 1.87 Å (4 O), In at 2.17 Å (5 O)", "from_the_defect_Å": 2.55, "in_the_perfect_film": "Ga at 1.79 Å (4 O), Ga at 1.85 Å (4 O), In at 2.08 Å (6 O)", "moved_from_there_Å": 0.53, "initial-state_shift_in_r²SCAN_eV": 0.62, "of_which_the_change_from_the_perfect_film_eV": 0.87, "shift_with_the_hole_eV": {"r²SCAN": 0.6, "LAK": 0.61, "HSE06": 0.64}}, {"line": "Zn 2p of atom 70", "is": "the most changed metal within 4 Å", "neighbours": "O at 1.87, 1.95, 2.17 and 2.27 Å; nearest metal Ga at 3.14 Å", "from_the_defect_Å": 3.82, "in_the_perfect_film": "O at 1.80, 1.82 and 2.14 Å; nearest metal Ga at 3.03 Å", "moved_from_there_Å": 0.93, "initial-state_shift_in_r²SCAN_eV": 0.23, "of_which_the_change_from_the_perfect_film_eV": -0.59, "shift_with_the_hole_eV": {"r²SCAN": 0.11, "LAK": 0.17, "HSE06": 0.13}}], "other_atoms_within_4_Å": {"columns": "the atom (and its neighbours), its distance from the defect in Å, its initial-state shift in r²SCAN, and the change in that from the perfect film, in eV", "rows": ["O 115 (In2Ga, was InGaZn2) 1.73 -0.02 -0.26", "O 109 (In2Zn) 1.97 0.04 0.38", "In 0 (5 O, was 6 O) 1.98 0.21 0.45", "In 1 (5 O, was 6 O) 2.25 0.27 0.47", "Ga 40 (4 O, was 5 O) 2.40 -0.21 -0.23", "O 94 (In2GaZn) 2.57 0.41 0.14", "O 143 (In2Zn2) 2.68 0.42 0.18", "In 12 (5 O) 2.80 0.64 0.12", "O 125 (In2Zn2) 3.32 0.43 0.25", "O 136 (In2Zn2) 3.38 0.64 0.12", "O 72 (InGa2) 3.39 -0.08 0.05", "O 77 (In2Ga) 3.42 0.24 0.41", "Zn 71 (4 O) 3.60 0.50 0.32", "O 97 (In2GaZn) 3.62 0.80 0.27", "Ga 37 (4 O) 3.62 -0.32 0.38", "Zn 49 (4 O) 3.65 0.29 -0.01", "In 14 (6 O) 3.69 0.41 0.03", "O 75 (In2Ga) 3.92 -0.17 0.21", "O 138 (InGaZn, was In2GaZn) 3.94 -0.22 -0.04", "O 155 (In3Ga) 3.98 0.31 0.61"]}, "initial-state_shifts_in_r²SCAN_of_the_cell's_95_O": {"mean_change_from_the_perfect_film_of_the_13_within_4_Å_eV": 0.24, "greatest_eV": {"here": 0.84, "at_the_same_sites_in_the_perfect_film": 0.76}, "number_over_+0.8_eV": {"here": 2, "at_the_same_sites_in_the_perfect_film": 0}}, "rough_addition_to_the_shifts_beside_the_defect_if_it_were_alone,_with_no_background_or_free_carriers,_as_a_point_charge_in_the_film's_calculated_static_permittivity_eV": 0.62, "mean_seconds_for_one_hole_on_16_vCPUs,_with_the_last_two_starting_from_r²SCAN's_orbitals": {"the start in PBEsol": 310, "r²SCAN": 448, "LAK": 552, "HSE06": 2862}, "run_times": ["r²SCAN ground state, with core levels and field gradients, in VASP, 2 runs (167 to 168 atoms): 860 to 931 s each on 16 vCPUs (AMD EPYC).", "single points with a core hole in r²SCAN, then LAK, then HSE06, in VASP, 2 runs (167 atoms): 3,793 to 4,554 s each on 16 vCPUs (Intel Xeon).", "LAK ground state, with core levels and field gradients, in VASP (167 atoms): 1,055 s on 16 vCPUs (Intel Xeon).", "HSE06 ground state, with core levels and field gradients, in VASP (167 atoms): 3,240 s on 16 vCPUs (AMD EPYC)."]}